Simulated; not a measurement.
{"formula": "Rb3BiO3", "space_group": "P2_13", "property": "elastic stiffness", "method": {"name": "r²SCAN, from the stresses under strains of about 1% with the atoms relaxed, at 0 K", "program": "dft", "known_error": "In our tests of r²SCAN on semiconductors and insulators without moments, the bulk modulus was typically 6% from the measured one (167 crystals), and the shear modulus 4%, mostly too high (57)."}, "notes": ["The constants are the independent ones, in Voigt's notation.", "The first three moduli are a polycrystal's, as Hill's means of Reuss's and Voigt's bounds, and they give the sound speeds and the Debye temperature. The hydrostatic bulk modulus is a single crystal's, in the limit of zero pressure. The minimum conductivity is Cahill's estimate of what vibrations alone would carry in the same solid fully disordered, at high temperature, and isn't the crystal's.", "An elastically stable crystal can still have unstable vibrations.", "The values leave out spin–orbit coupling."], "caution": "The crystal's structure or ground state is in some doubt; see the notes after the results.", "structure": {"cell": {"a": 8.784}, "sites": [["Rb", "4a", 0.0238, 0.0238, 0.0238], ["Rb", "4a", 0.2856, 0.2856, 0.2856], ["Rb", "4a", 0.7906, 0.7906, 0.7906], ["Bi", "4a", 0.5161, 0.5161, 0.5161], ["O", "12b", 0.0042, 0.214, 0.4405]], "relaxed_in": "r²SCAN", "starting_structure": "a calculated one from the Materials Project"}, "values": {"bulk_modulus_GPa": 19.4, "shear_modulus_GPa": 8.7, "young_modulus_GPa": 22.7, "poisson_ratio": 0.3, "elastically_stable": true, "elastic_constants_GPa": {"C11": 28.9, "C12": 14.7, "C44": 10.0}, "density_g_per_cm3": 5.03, "hydrostatic_bulk_modulus_GPa": 19.4, "bulk_modulus_bounds_GPa": [19.4, 19.4], "shear_modulus_bounds_GPa": [8.6, 8.8], "universal_anisotropy_index": 0.15, "bulk_over_shear_modulus": 2.23, "young_moduli_along_x_y_z_GPa": [19.0, 19.0, 19.0], "linear_compressibilities_along_x_y_z_per_TPa": [17.2, 17.2, 17.2], "longitudinal_sound_speed_km_per_s": 2.48, "transverse_sound_speed_km_per_s": 1.32, "mean_sound_speed_km_per_s": 1.47, "debye_temperature_K": 151, "minimum_lattice_thermal_conductivity_W_per_m_K": 0.34}, "ground_state": {"method": "r²SCAN", "program": "dft", "energy_above_hull_meV_per_atom": 0, "magnetic_order": "none"}, "notes_on_the_results": {"notes": ["The remaining notes are on the crystal's structure and ground state.", "Learned potentials relaxed some other structures of this formula and put them higher, and DFT didn't calculate them, so one may still be lower.", "Without spin–orbit coupling, a wide gap in r²SCAN of an oxide of Bi is typically within about 10% of the measured edge of absorption."]}, "run_times": {"this_property": ["r²SCAN relaxation in a fixed cell for the elastic constants, 3 runs (28 atoms, 32 k-points): from 19 s (3 steps) to 47 s (4 steps) on 16 vCPUs (AMD EPYC), summing to 1.9 min."]}}